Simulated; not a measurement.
{"formula": "C4H12ClP", "space_group": "P6_3mc", "property": "spin–orbit splittings at the band edges", "method": {"name": "r²SCAN with spin–orbit coupling", "program": "dft", "known_error": "In our tests on 11 semiconductors with no atom heavier than tellurium, r²SCAN's split-off energies were typically 5% under the measured ones (in Carrier and Wei, arXiv:cond-mat/0403409), while its gaps are usually too narrow, and its spin splittings have had only one test against measurement (Sakano et al., arXiv:1205.3005)."}, "notes": ["The bands, and so the gap, were made self-consistent with spin–orbit coupling, with no atom moved.", "The remaining notes are on the crystal's structure and ground state.", "In a crystal of molecules, the gap in r²SCAN+rVV10 was typically 35 to 45% narrower than by G₀W₀ in our tests."], "structure": {"cell": {"a": 6.825, "c": 9.182}, "sites": [["C", "2b", "1/3", "2/3", 0], ["C", "6c", 0.1905, 0.8095, 0.257], ["H", "6c", 0.191, 0.809, 0.376], ["H", "6c", 0.4204, 0.5796, 0.9606], ["H", "12d", 0.0177, 0.3, 0.2152], ["P", "2b", "1/3", "2/3", 0.1948], ["Cl", "2b", "1/3", "2/3", 0.6054]], "relaxed_in": "r²SCAN+rVV10", "starting_structure": "a guess, made by putting other elements into another crystal's structure, and relaxing or resizing it with learned potentials"}, "values": {"r²SCAN_gap_without_the_coupling_eV": 5.45, "r²SCAN_gap_with_the_coupling_eV": 5.42, "valence_top_at": "K", "conduction_bottom_at": "Γ", "valence_spin_splitting_meV": 15, "conduction_spin_splitting_meV": 0, "conduction_spin_splitting_coefficient_α_eV_Å": "under 0.05"}, "ground_state": {"method": "r²SCAN+rVV10", "program": "dft", "energy_above_hull_meV_per_atom": 0, "magnetic_order": "none"}, "notes_on_the_results": {"notes": ["Without the coupling, neither edge is a threefold level that lies clear of the other bands, so no split-off energy is given.", "Spins at the valence edge: the band's two branches lie 15 meV apart. The edge is a valley away from the k-points at which time reversal makes them meet, so it has no linear coefficient. Of such points the band comes nearest to the edge at M, 15 meV lower, near which its branches part by 2αk, with α of 0.08 eV Å along [2 1 0] and next to nothing across it.", "Spins at the conduction edge: the band's two branches lie within 1 meV of each other. Near Γ they have no splitting that is linear in k, or one with a coefficient under 0.05 eV Å."]}, "run_times": {"this_property": ["r²SCAN single point (36 atoms, 48 k-points): 13 s on 4 vCPUs (Intel Xeon).", "r²SCAN single point (36 atoms, 144 k-points): 16 s on 16 vCPUs (Intel Xeon).", "r²SCAN single point with band energies (36 atoms, 48 k-points, bands at 34 k-points): 10 s on 16 vCPUs (Intel Xeon).", "r²SCAN single point with band energies (36 atoms, 48 k-points, bands at 6 k-points): 20 s on 4 vCPUs (Intel Xeon).", "r²SCAN+SOC single point with band energies (36 atoms, 48 k-points, with a search for the band edges over many further k-points): 46 s on 16 vCPUs (Intel Xeon).", "Together these used 21 vCPU-minutes."]}}